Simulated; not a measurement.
{"formula": "Na6CoCl8", "space_group": "R-3m", "property": "magnetic ground state among collinear orders", "method": {"name": "r²SCAN+U (U = 2.3 eV on Co)", "program": "dft", "known_error": "On oxides and halides with a U in our tests, it told rightly whether a magnet has a net moment or is an antiferromagnet in 158 of 184, missed measured ordered moments by 0.3 μB on average, and gave an order to 10 of 11 that really have none. Its competing phases and elements may have used any of our builds. Put on one zero, their energies agreed within 0.13 meV per atom in nine of ten, but about one magnetic run in fifty ended in another state."}, "notes": ["The moments are spins alone, and a site's is that within a sphere whose radius is about 0.4 of its atom's shortest bond.", "A label such as Cl2 counts that element's sites, in the structure's order.", "In our tests on five chlorides and bromides, the gap in r²SCAN with a U was up to 1.5 eV too narrow.", "With a U, an order of the d orbitals can distort a crystal far more than it really does."], "caution": "Some of these results are doubtful; see the notes after them.", "values": {"magnetic_order": "antiferromagnetic", "kind_of_order_is_decided_in_this_method": false, "net_moment_μB_per_formula_unit": 0.0, "site_moments_μB": {"Co": [2.7, -2.7], "Cl2": [0.03, -0.03]}, "list_of_orders": [{"order": "the ground state's order (spins opposed in 2/3 of the Co–Co pairs at 7.85 Å)", "energy_meV_per_magnetic_atom": -0.4}, {"order": "spins opposed in all of the Co–Co pairs at 7.85 Å", "energy_meV_per_magnetic_atom": -0.3}, {"order": "spins opposed in 1/3 of the Co–Co pairs at 7.85 Å", "energy_meV_per_magnetic_atom": -0.3}, {"order": "parallel spins", "energy_meV_per_magnetic_atom": 0}]}, "structure": {"cell": {"a": 7.878, "c": 19.206}, "sites": [["Na", "9d", 0.5, 0, 0.5], ["Na", "9e", 0.5, 0, 0], ["Co", "3a", 0, 0, 0], ["Cl", "6c", 0, 0, 0.2499], ["Cl", "18h", 0.1497, 0.8503, 0.0745]], "relaxed_in": "r²SCAN+U (U = 2.3 eV on Co)", "starting_structure": "a calculated one, made by putting other elements into a structure from the Materials Project or the Crystallography Open Database and relaxing it with the learned potential PET-OMat"}, "ground_state": {"method": "r²SCAN+U", "program": "dft", "energy_above_hull_meV_per_atom": 2}, "notes_on_the_results": {"notes": ["By their coarse meshes of k-points, the list's energies can be several meV off.", "The crystal's structure is within 0.1 Å of space group Fm-3m.", "The crystal's relaxation began in space group Fm-3m with 15 atoms in the primitive cell, and didn't keep that symmetry.", "The magnetic order is undecided, since the lowest states are too close to rank with confidence. One of them has a net moment of 3.0 μB per formula unit, and the values are for another. Spins are opposed in 2/3 of the Co–Co pairs at 7.85 Å and in 2/3 at 7.88 Å. The spins form alternating (1 −1 2) layers, 5.6 Å apart. In the usual cubic axes of the undistorted crystal, they are (100) layers. With its spins parallel, the net moment is 3.00 μB per formula unit, which counts the spin outside the spheres too. The spins lie 7.9 Å or more apart and hardly couple, so they would be paramagnetic at all but the lowest temperatures.", "This is the lowest state found from five collinear starts. The list's distances and energies, per Co, are from rougher runs with fewer k-points, on the structure relaxed from parallel spins. With the full k-points, and relaxed only where that promised a gain, this state lies 0.4 meV per Co below parallel spins. Relaxing this order promised next to no gain, so its structure is the one to which the parallel start relaxed. In the rougher runs, an opposed order at −0.3 meV per Co has a gap in r²SCAN+U that is 0.07 eV wider than parallel spins'. The list leaves out the state without moments, which lies at +2617.", "The electrons with a U may settle in several states, and this is the lowest that a search found in this cell. The orbitals with a U have less symmetry than the starting structure, and the atoms were free to follow. A run that starts from free atoms' orbitals, with high parallel spins, ends instead in a metal. That lies 83 meV per atom above the lowest state that a search of the orbitals finds, with both on a starting guess that a learned potential had relaxed and DFT hadn't."]}}